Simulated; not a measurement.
{"formula": "Rb4CdCl6", "space_group": "R-3c", "property": "band gap", "method": {"name": "HSE06, without phonons or spin–orbit coupling, but for the values that name the coupling", "program": "dft", "known_error": "In our tests on ten ionic halides to which it gave 4 to 6 eV, HSE06 was 1.1 to 2.6 eV narrower than the measured band gap."}, "notes": ["Coordinates of k are in the reciprocal axes of the conventional cell."], "values": {"band_gap_eV": 5.45, "gap_type": "indirect", "valence_top_at": "zone-boundary point k = (0, 0.5, 1)", "conduction_bottom_at": "Γ", "least_direct_gap_eV": 5.53, "least_direct_gap_at": "Γ", "band_gap_with_spin_orbit_eV": 5.45}, "structure": {"cell": {"a": 12.319, "c": 15.5}, "sites": [["Rb", "6a", 0, 0, 0.25], ["Rb", "18e", 0.374, 0, 0.25], ["Cd", "6b", 0, 0, 0], ["Cl", "36f", 0.0281, 0.1884, 0.401]], "relaxed_in": "r²SCAN+rVV10", "starting_structure": "a measured one from the Crystallography Open Database"}, "ground_state": {"method": "r²SCAN+rVV10", "program": "dft", "energy_above_hull_meV_per_atom": 0, "band_gap_eV": 4.66, "magnetic_order": "none"}, "notes_on_the_results": {"notes": ["Spin–orbit coupling doesn't change the gap in r²SCAN on this structure, and so is taken not to change HSE06's."]}, "run_times": {"this_property": ["HSE06 single point with band energies (22 atoms, 3×3×3 k-mesh, bands at 3 k-points): 40 s on 32 vCPUs (AMD EPYC).", "r²SCAN single point, 2 runs (22 atoms): 16 s (3×3×3 k-mesh) and 30 s (54 k-points) on 4 vCPUs (AMD EPYC).", "r²SCAN single point with band energies (22 atoms, 3×3×3 k-mesh, bands at 28 k-points): 12 s on 16 vCPUs (AMD EPYC).", "r²SCAN single point with band energies (22 atoms, 3×3×3 k-mesh, bands at 9 k-points): 21 s on 4 vCPUs (AMD EPYC).", "r²SCAN+SOC single point with band energies (22 atoms, 3×3×3 k-mesh, with a search for the band edges over many further k-points): 30 s on 16 vCPUs (AMD EPYC).", "Together these used 37 vCPU-minutes.", "Of these, the runs added for a study of the band edges with spin–orbit coupling (methods run: r²SCAN, r²SCAN+SOC) used 16 vCPU-minutes.", "A calculation may also rest on runs that weren't added for it."]}}